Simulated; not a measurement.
{"series": "Core levels after adsorption of CHx on bare C54-TiSi₂(001)", "what_changes": "the number of H", "about": "These values are gathered from the members' own records, and the series may have further members that aren't given here. A pair of members is compared in the methods that have both. The methods disagree on it if two put it in opposite orders, each by more than any stated margin, and it's otherwise too close to tell if one is within that margin. Signs are counted likewise. A percentage is null where the mean size is within the margin. Agreement between methods doesn't show that they're right.", "quantities": [{"quantity": "C 1s binding energy from the Fermi level, in eV", "methods_and_checks": ["Plane-wave PAW DFT in VASP 6.6.1, as the difference of total energies with and without a core hole, corrected on a surface for the hole's periodic images. Each functional takes the same structure, which r²SCAN+rVV10 in our DFT code relaxed, mostly from a learned potential's proposal. Each element's binding energies are tied to one measured line, so the functionals' agreement on their size shows little, and it's their changes between members that test them. The runs have a frozen core, and on our test molecules r²SCAN's 2p shifts of Al, Si, P and S were on average 6 to 7% larger than all-electron PySCF's, by up to 0.6 eV, and some metals' were off by as large a share or more. A small shift whose initial- and final-state parts nearly cancel can be off by a larger one. A member with unlike atoms of an element gives the sort that its note names. Unless the quantity names an element, that atom can be of another element from one member to the next, as the one that binds comes first. Outside metals each face has its own zero, its vacuum level, so a change of binding energy between faces includes that of their potentials, and spectra wouldn't show it as it stands. Members can differ in their site and coverage, and their own records have the known errors."], "members": [{"member": "CH2", "note": "1s of C in CH2, bonded to 2 H, and to 2 Si and Ti of the surface; its sort is unchecked against measurements", "r²SCAN": 284.38, "RPBE": 284.37, "PBEsol": 284.47}, {"member": "CH3", "note": "1s of C in CH3, bonded to 3 H, and to Si of the surface; its sort is unchecked against measurements", "r²SCAN": 284.32, "RPBE": 284.32, "PBEsol": 284.34}], "agreement": {"margin": 0.1, "all methods": {"on_each_member's_sign": {"agree": 2, "disagree": 0}, "on_each_pair's_order": {"agree": 0, "disagree": 0, "too_close_to_tell": 1}}, "RPBE against r²SCAN": {"on_each_member's_sign": {"agree": 2, "disagree": 0}, "on_each_pair's_order": {"agree": 0, "disagree": 0, "too_close_to_tell": 1}, "mean_difference": -0.005, "mean_absolute_difference_as_percent_of_the_mean_size": 0.0, "mean_absolute_difference_in_changes_between_members_as_percent_of_their_mean_size": null}, "PBEsol against r²SCAN": {"on_each_member's_sign": {"agree": 2, "disagree": 0}, "on_each_pair's_order": {"agree": 0, "disagree": 0, "too_close_to_tell": 1}, "mean_difference": 0.055, "mean_absolute_difference_as_percent_of_the_mean_size": 0.0, "mean_absolute_difference_in_changes_between_members_as_percent_of_their_mean_size": null}}}, {"quantity": "shift from the substrate's own line, of a surface atom that the species has changed, in eV", "methods_and_checks": ["Plane-wave PAW DFT in VASP 6.6.1, as the difference of total energies with and without a core hole, corrected on a surface for the hole's periodic images. Each functional takes the same structure, which r²SCAN+rVV10 in our DFT code relaxed, mostly from a learned potential's proposal. Each element's binding energies are tied to one measured line, so the functionals' agreement on their size shows little, and it's their changes between members that test them. The runs have a frozen core, and on our test molecules r²SCAN's 2p shifts of Al, Si, P and S were on average 6 to 7% larger than all-electron PySCF's, by up to 0.6 eV, and some metals' were off by as large a share or more. A small shift whose initial- and final-state parts nearly cancel can be off by a larger one. A member with unlike atoms of an element gives the sort that its note names. Unless the quantity names an element, that atom can be of another element from one member to the next, as the one that binds comes first. Outside metals each face has its own zero, its vacuum level, so a change of binding energy between faces includes that of their potentials, and spectra wouldn't show it as it stands. Members can differ in their site and coverage, and their own records have the known errors."], "members": [{"member": "CH2", "note": "2p3/2 of surface Ti bonded to 8 Si, and to C of the species; its sort is unchecked against measurements", "r²SCAN": 0.34, "RPBE": 0.32, "PBEsol": 0.33}, {"member": "CH3", "note": "2p3/2 of surface Si bonded to 2 Si and 4 Ti, and to C of the species; its sort is unchecked against measurements", "r²SCAN": 0.42, "RPBE": 0.4, "PBEsol": 0.4}], "agreement": {"margin": 0.1, "all methods": {"on_each_member's_sign": {"agree": 2, "disagree": 0}, "on_each_pair's_order": {"agree": 0, "disagree": 0, "too_close_to_tell": 1}}, "RPBE against r²SCAN": {"on_each_member's_sign": {"agree": 2, "disagree": 0}, "on_each_pair's_order": {"agree": 0, "disagree": 0, "too_close_to_tell": 1}, "mean_difference": -0.02, "mean_absolute_difference_as_percent_of_the_mean_size": 5.3, "mean_absolute_difference_in_changes_between_members_as_percent_of_their_mean_size": null}, "PBEsol against r²SCAN": {"on_each_member's_sign": {"agree": 2, "disagree": 0}, "on_each_pair's_order": {"agree": 0, "disagree": 0, "too_close_to_tell": 1}, "mean_difference": -0.015, "mean_absolute_difference_as_percent_of_the_mean_size": 3.9, "mean_absolute_difference_in_changes_between_members_as_percent_of_their_mean_size": null}}}]}